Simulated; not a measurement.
{"formula": "BaGa2Si2O8", "space_group": "C2/c", "property": "the electronic and static permittivities, Born charges and optical vibrations at Γ", "method": {"name": "the dielectric response, starting from the crystal as relaxed in revPBE", "program": "our DFT code", "run_in": "revPBE", "as_run": ["Our DFT code calculated the response to a field and the vibrations at Γ by perturbation theory in revPBE, for the relaxed crystal."], "by_quantity": ["birefringence: revPBE, of the electrons alone, at long wavelengths; in size", "refractive index: revPBE, of the electrons alone, at long wavelengths"], "in_general": "Perturbation theory gives the electronic permittivity and, except in most magnets, the Born charges. Where it can't take the ground state's functional, another stands in. Harmonic vibrations give the ions' part. Against measurements, r²SCAN's electronic permittivity was typically 5% off (HSE06's 2%), at worst 31% high or 66% low, and the top frequency 3%. Across 120 crystals, r²SCAN's static permittivity was typically 4% off below 20, and 21% above. Our DFT code gives the electrons' response and force constants. A repeat uses VASP. Our own scripts take slopes where runs give only forces or Berry phases, impose symmetry and sum rules, find the modes, and apply Gonze and Lee's formulas."}, "notes": ["Our DFT code calculated the response to a field and the vibrations at Γ by perturbation theory in revPBE, for the relaxed crystal."], "values": {"electronic_permittivity": 2.81, "static_permittivity": 9.0, "refractive_index": 1.675, "birefringence": 0.011, "lowest_optical_vibration_at_Γ_in_cm⁻¹": 44, "highest_vibration_at_Γ_without_the_longitudinal_shift_in_cm⁻¹": 1011, "highest_vibration_at_Γ_with_the_longitudinal_shift_in_cm⁻¹": 1029}, "structure": {"cell": {"a": 13.761, "b": 13.504, "c": 8.905, "beta": 100.69}, "sites": [["Ba", "8f", 0.1853, 0.2518, 0.2142], ["Ga", "8f", 0.076, 0.1251, 0.5371], ["Ga", "8f", 0.1301, 0.4343, 0.8872], ["Si", "8f", 0.0765, 0.362, 0.5226], ["Si", "8f", 0.1438, 0.0715, 0.9062], ["O", "8f", 0.0444, 0.3673, 0.9917], ["O", "8f", 0.0606, 0.122, 0.9945], ["O", "8f", 0.1076, 0.2504, 0.4692], ["O", "8f", 0.116, 0.4309, 0.393], ["O", "8f", 0.1324, 0.049, 0.4022], ["O", "8f", 0.1368, 0.3826, 0.6966], ["O", "8f", 0.1447, 0.1178, 0.7358], ["O", "8f", 0.2492, 0.1159, 0.0056]], "relaxed_in": "revPBE", "starting_structure": "a measured one from the Crystallography Open Database"}, "notes_on_the_results": {"notes": ["Electronic permittivity ε∞, with the ions held: 2.81 along b, and from 2.79 to 2.82 in the plane of a and c, with a mean of 2.81. Well below the gap and above the vibrations, the mean gives a refractive index of 1.675, and the birefringence is 0.011.", "Born charges in e, as means over directions, with their range over an element's sites: Ba +2.72, Ga +2.78 to +2.80, Si +3.07 to +3.12, O −1.92 to −1.71.", "Static permittivity, with the ions free and the cell held: 8.80 along b, and from 7.11 to 11.1 in the plane of a and c, with a mean of 9.01. Of the 6.20 that the ions add to the mean, 1.42 comes from the vibration at 61 cm⁻¹ (kinetic energy 63% Ba, 19% O and 12% Ga), 0.55 from that at 103 cm⁻¹ (54% Ba, 21% O and 19% Ga) and 0.52 from that at 79 cm⁻¹ (55% Ba and 34% O). The lowest vibration that adds 0.1 or more is at 44 cm⁻¹ (66% Ba, 17% O and 12% Ga), and adds 0.30. The polar vibrations' mean frequency, weighted by what each adds and taken over inverse squares, is 87 cm⁻¹.", "Optical vibrations at Γ, without the longitudinal shift, run from 44 to 1011 cm⁻¹, and number 153. The lowest one's kinetic energy is 89% Ba, and the highest one's 66% O and 34% Si. With the field that a long polar wave brings, the highest frequency in any direction is 1029 cm⁻¹."]}, "run_times": {"this_calculation": ["Our DFT code, revPBE DFPT Γ-point phonons, permittivity and Born charges with their ground state (52 atoms, 12 k-points, 12-point k-mesh for the density and further k-points of its own for the field's response): 2.8 min on 16 vCPUs (AMD EPYC)."]}}